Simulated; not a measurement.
{"formula": "WMoO6", "space_group": "Amm2", "property": "quasiparticle band gap", "method": {"name": "G₀W₀ from r²SCAN, without phonons or spin–orbit coupling, but for the values that name the coupling", "program": "dft", "known_error": "In our tests on 47 oxides of early transition metals, G₀W₀ from r²SCAN was nearly always too wide: by 0.3 eV on average against ten band gaps, and by 1.2 against 37 edges of absorption. With Ti, V or Cr that is probably partly because our basis is incomplete."}, "notes": ["For the gap with spin–orbit coupling, each band edge is moved as the coupling moves it in r²SCAN.", "Excitons absorb light below this gap: by some tens of meV in a covalent semiconductor, by up to several tenths of an eV in an oxide, and by 1 to 4 eV where molecular ions or separate groups, such as NO₂⁻ or VO₄³⁻, hold them.", "The DFT code gives the quasiparticle levels, and our own scripts extrapolate them in plane waves and k-points and interpolate them onto a denser mesh of k-points.", "Coordinates of k are in the reciprocal axes of the conventional cell."], "structure": {"cell": {"a": 7.364, "b": 5.512, "c": 5.559}, "sites": [["W", "2a", 0, 0, 0], ["Mo", "2b", 0.5, 0, 0.1482], ["O", "4c", 0.2509, 0, 0.0693], ["O", "4d", 0, 0.2455, 0.7965], ["O", "4e", 0.5, 0.2443, 0.3425]], "relaxed_in": "r²SCAN", "starting_structure": "a calculated one from the Materials Project"}, "values": {"band_gap_eV": 3.01, "gap_type": "indirect", "valence_top_at": "zone-boundary point k = (0, 0, 1)", "conduction_bottom_at": "Γ", "least_direct_gap_eV": 3.1, "least_direct_gap_at": "zone-boundary point k = (0, 0.5, 0.5)", "numerical_error_eV": 0.06, "quasiparticle_weight_at_valence_top": 0.73, "quasiparticle_weight_at_conduction_bottom": 0.78, "gap_between_the_same_states_in_r²SCAN_eV": 1.85, "gap_between_the_same_states_with_bare_exchange_eV": 11.4, "band_gap_with_spin_orbit_eV": 2.94, "least_direct_gap_with_spin_orbit_eV": 3.09}, "ground_state": {"method": "r²SCAN", "program": "dft", "energy_above_hull_meV_per_atom": 7, "band_gap_eV": 1.85, "band_gap_with_spin_orbit_eV": 1.78, "magnetic_order": "none"}, "notes_on_the_results": {"notes": ["On 64 k-points, with the screening and the empty bands cut off at 100 eV, G₀W₀'s gap is an unconverged 2.83 eV. Extrapolating the mesh, from 32 and 64 points, changes that by 0.00 eV. Extrapolating the basis, by runs with harder PAW files and cutoffs of up to 400 eV on a coarser mesh, and by a remainder that is fitted to higher cutoffs in small cells, changes it by +0.18 eV. The numerical error is about ±0.06 eV, mostly from the basis."]}, "run_times": {"this_property": ["G₀W₀@r²SCAN quasiparticle energies with their ground state, 5 runs (8 atoms): from 6 s (4 k-points, 288 bands, 100 eV screening cutoff) to 30 s (64 k-points, 288 bands, 100 eV screening cutoff) on 4 vCPUs (AMD EPYC), summing to 91 s.", "G₀W₀@r²SCAN quasiparticle energies with their ground state (8 atoms, 4 k-points, 2,088 bands, 400 eV screening cutoff): 15 s on 16 vCPUs (AMD EPYC).", "r²SCAN single point with band energies (8 atoms, 72 k-points, bands at 16 k-points): 7 s on 4 vCPUs (AMD EPYC).", "r²SCAN+SOC single point with band energies (8 atoms, 72 k-points, with a search for the band edges over many further k-points): 10 s on 16 vCPUs (AMD EPYC).", "Together these used 13 vCPU-minutes."]}}